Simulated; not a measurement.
{"material": "amorphous Si₀.₆Zr₀.₄O₁.₇₁N₀.₁₉ on GaN", "family": "amorphous insulators on GaN and silicon carbide", "design": {"channel": "GaN", "host": "Si", "guest": "Zr", "share": 0.4, "nitrogen": 0.1}, "what": "one cell of amorphous Si₀.₆Zr₀.₄O₁.₇₁N₀.₁₉", "formula": "Zr15N8O64Si23", "method": "Quenched from the melt with the learned potential PET-MAD, which also gave the vibrations, and relaxed with its cell in r²SCAN (our DFT code). The gap with vibrations is from one snapshot, so its difference from the gap at rest is noisy. A gap is at Γ. It passes over one filled level for every 20 anions, and up to as many empty ones that are spread over fewer than ten atoms. The optical permittivity is from r²SCAN in VASP.", "check_against_measurements": {"summary": "Barriers for holes were compared with 18 photoemission values from three groups, mostly of simple oxides on GaN. A change of insulator within one group's values was 0.63 eV off, against 1.03 eV for predicting no change, but among the metal oxides alone it was hardly better than predicting no change. Barriers for electrons failed the same check (1.6 eV off, no better than no change), and oxynitrides, the interface's own dipole and the other properties are unchecked.", "properties": {"barrier for holes": {"bar": "missed, with an error in a change of 0.63 eV, where 0.5 was allowed and predicting no change gives 1.03", "least_change_taken_as_resolved": "0.65 eV"}}, "failed": {"barrier for electrons": "an error in a change of 1.63 eV, against a bar of 0.50 and 1.60 for predicting no change"}}, "known_limit": "Against 12 measured cases on GaN and SiC, ten of this method's conduction edges were within about 0.8 eV, as often high as low. MgO's was about 3 eV too low, and that of an oxide of Al and Ti 1.5 eV too high. So a change in the barrier for electrons between insulators was no better than predicting none.", "caveats": ["By our own rule, a cell is partly crystallised if its cations' strongest Bragg peak is over half a perfect crystal's. Glassy ones have 0.15 to 0.4 of it, and some lie between.", "The hybrid's gaps of these glasses can miss those of real films by about 2 eV either way. Silica's is 9.9 eV against a measured 8.9 (Afanas'ev and Stesmans, 2000), and MgO's barriers on GaN are 2.3 eV for holes and 0.1 for electrons, against a measured 1.2 and 2.8 (Supardan and colleagues, 2019)."], "quench_ps": 14.1, "partly_crystallised": false, "density_g_cm3": 3.357, "optical_permittivity_zz": 3.081, "gap_ev": {"r2scan": 4.109, "hse06": 5.171, "dielectric_dependent_pbe0": 6.63, "dielectric_dependent_pbe0_with_vibrations": 6.831}, "cations": {"Si": {"anions_around": 4.0, "median_bond_angstrom": 1.633}, "Zr": {"anions_around": 5.667, "median_bond_angstrom": 2.108}}, "largest_force_left_ev_angstrom": 0.046, "structure_from_learned_potential": {"lattice_angstrom": [[11.659, 0.0, 0.0], [0.0, 11.659, 0.0], [0.0, 0.0, 11.659]], "sites_fractional": [["Si", 0.5896, 0.2262, 0.6691], ["O", 0.6188, 0.9223, 0.0112], ["O", 0.6912, 0.3482, 0.2161], ["Zr", 0.0092, 0.4462, 0.8022], ["O", 0.691, 0.0831, 0.1802], ["Zr", 0.7605, 0.9783, 0.9558], ["O", 0.1269, 0.7069, 0.3206], ["O", 0.9176, 0.0583, 0.5256], ["O", 0.3779, 0.7679, 0.3953], ["O", 0.0776, 0.9549, 0.8994], ["O", 0.0333, 0.5579, 0.5344], ["O", 0.1769, 0.7425, 0.9328], ["O", 0.4328, 0.3925, 0.2933], ["Zr", 0.4565, 0.9309, 0.0759], ["O", 0.2532, 0.2247, 0.5702], ["Si", 0.591, 0.9074, 0.488], ["O", 0.099, 0.1135, 0.7443], ["Zr", 0.238, 0.3862, 0.992], ["O", 0.151, 0.5324, 0.8409], ["O", 0.4677, 0.8745, 0.7949], ["Zr", 0.2795, 0.7464, 0.251], ["O", 0.3971, 0.7536, 0.0939], ["O", 0.6878, 0.9146, 0.5929], ["Zr", 0.0652, 0.8412, 0.0215], ["O", 0.0006, 0.8565, 0.4639], ["Si", 0.3077, 0.6525, 0.6256], ["N", 0.5212, 0.6424, 0.9252], ["Si", 0.8705, 0.2118, 0.9258], ["O", 0.5114, 0.584, 0.3718], ["Zr", 0.2908, 0.9045, 0.507], ["O", 0.6798, 0.4788, 0.8616], ["N", 0.4498, 0.6638, 0.5926], ["O", 0.5002, 0.5517, 0.1409], ["Si", 0.4502, 0.1869, 0.9008], ["Si", 0.4859, 0.6931, 0.4532], ["O", 0.1256, 0.093, 0.1993], ["Si", 0.8931, 0.5655, 0.547], ["Si", 0.0133, 0.0171, 0.7964], ["O", 0.3058, 0.3078, 0.1242], ["O", 0.3191, 0.6566, 0.7711], ["O", 0.8856, 0.4516, 0.1521], ["O", 0.1139, 0.3199, 0.8676], ["Si", 0.217, 0.9897, 0.2177], ["N", 0.9598, 0.9237, 0.6949], ["O", 0.2991, 0.2244, 0.3423], ["Zr", 0.2001, 0.242, 0.735], ["Si", 0.9812, 0.3557, 0.1251], ["O", 0.0951, 0.4152, 0.0733], ["O", 0.8715, 0.4718, 0.6563], ["O", 0.5436, 0.9103, 0.2241], ["Si", 0.6589, 0.6103, 0.8984], ["Si", 0.6603, 0.9725, 0.2565], ["O", 0.5823, 0.3639, 0.6646], ["Si", 0.2051, 0.2493, 0.4417], ["O", 0.1022, 0.3826, 0.658], ["N", 0.3145, 0.5542, 0.9885], ["Si", 0.2368, 0.6283, 0.8893], ["O", 0.7366, 0.2174, 0.681], ["N", 0.5134, 0.1557, 0.7704], ["O", 0.6743, 0.6904, 0.7762], ["O", 0.3258, 0.2547, 0.8667], ["Zr", 0.8296, 0.3886, 0.307], ["Si", 0.1356, 0.466, 0.5478], ["O", 0.527, 0.2722, 0.9783], ["O", 0.0967, 0.1668, 0.4092], ["O", 0.5862, 0.1375, 0.5629], ["O", 0.9025, 0.9562, 0.07], ["O", 0.486, 0.197, 0.2084], ["Zr", 0.7633, 0.1277, 0.5117], ["Si", 0.8775, 0.6795, 0.9504], ["N", 0.4637, 0.9407, 0.5506], ["O", 0.3479, 0.0121, 0.1882], ["O", 0.8354, 0.5144, 0.4326], ["O", 0.6537, 0.0013, 0.3976], ["O", 0.9196, 0.5801, 0.8635], ["Si", 0.0126, 0.9605, 0.5607], ["O", 0.9455, 0.2534, 0.0322], ["Si", 0.8946, 0.9503, 0.2097], ["Si", 0.3782, 0.2762, 0.2395], ["O", 0.8531, 0.6885, 0.5997], ["Si", 0.0746, 0.8318, 0.3494], ["N", 0.9822, 0.2893, 0.2544], ["Si", 0.0305, 0.158, 0.2857], ["O", 0.9967, 0.8598, 0.2359], ["O", 0.3169, 0.5838, 0.2566], ["O", 0.7489, 0.6496, 0.995], ["O", 0.8712, 0.3228, 0.8381], ["Zr", 0.6247, 0.2322, 0.1188], ["O", 0.9664, 0.7062, 0.05], ["O", 0.2502, 0.5345, 0.5854], ["Zr", 0.8117, 0.8203, 0.7071], ["O", 0.7464, 0.1638, 0.9715], ["O", 0.7093, 0.9534, 0.7935], ["O", 0.5969, 0.777, 0.4406], ["N", 0.2018, 0.9137, 0.3439], ["Zr", 0.7404, 0.3918, 0.7329], ["O", 0.9233, 0.0655, 0.2827], ["O", 0.2377, 0.765, 0.5884], ["Si", 0.4343, 0.623, 0.0394], ["O", 0.429, 0.0651, 0.9665], ["O", 0.909, 0.0927, 0.8594], ["Si", 0.4425, 0.5254, 0.2662], ["O", 0.1503, 0.985, 0.5653], ["O", 0.1626, 0.384, 0.4405], ["O", 0.79, 0.2579, 0.4241], ["Zr", 0.5525, 0.9925, 0.7071], ["O", 0.86, 0.8056, 0.881], ["O", 0.775, 0.8932, 0.2483], ["Zr", 0.4977, 0.716, 0.7632], ["O", 0.1959, 0.8761, 0.13]]}, "structure_after_r2scan": {"lattice_angstrom": [[11.763, 0.247, 0.058], [0.247, 11.486, -0.037], [0.058, -0.037, 11.538]], "sites_fractional": [["Si", 0.5889, 0.2337, 0.6693], ["O", 0.6216, 0.9191, 0.0088], ["O", 0.6848, 0.3501, 0.217], ["Zr", 0.0091, 0.4485, 0.8025], ["O", 0.6947, 0.0768, 0.1711], ["Zr", 0.7591, 0.9852, 0.9607], ["O", 0.1322, 0.7034, 0.3197], ["O", 0.9168, 0.0607, 0.529], ["O", 0.383, 0.7686, 0.3917], ["O", 0.0789, 0.9567, 0.9054], ["O", 0.0348, 0.5614, 0.5303], ["O", 0.1717, 0.7393, 0.9301], ["O", 0.4356, 0.3809, 0.2977], ["Zr", 0.4598, 0.9278, 0.0725], ["O", 0.2514, 0.2143, 0.57], ["Si", 0.5906, 0.9064, 0.487], ["O", 0.0946, 0.1142, 0.746], ["Zr", 0.2344, 0.386, 0.9947], ["O", 0.155, 0.5268, 0.8401], ["O", 0.4702, 0.8741, 0.7966], ["Zr", 0.2831, 0.7424, 0.2495], ["O", 0.4002, 0.7482, 0.0952], ["O", 0.6849, 0.9122, 0.5931], ["Zr", 0.0629, 0.8401, 0.0262], ["O", 0.003, 0.8554, 0.4658], ["Si", 0.3114, 0.6488, 0.6225], ["N", 0.5217, 0.6376, 0.9229], ["Si", 0.8689, 0.2183, 0.9254], ["O", 0.5192, 0.5775, 0.366], ["Zr", 0.2927, 0.9064, 0.5065], ["O", 0.6896, 0.4749, 0.8652], ["N", 0.4518, 0.6568, 0.588], ["O", 0.5011, 0.536, 0.1362], ["Si", 0.4481, 0.1918, 0.9021], ["Si", 0.4903, 0.6894, 0.4489], ["O", 0.1187, 0.0914, 0.1964], ["Si", 0.8958, 0.5706, 0.5459], ["Si", 0.0135, 0.0173, 0.8005], ["O", 0.3056, 0.3049, 0.1272], ["O", 0.3221, 0.6533, 0.7691], ["O", 0.8784, 0.4601, 0.1528], ["O", 0.1098, 0.3187, 0.8707], ["Si", 0.2142, 0.9871, 0.2155], ["N", 0.9619, 0.9227, 0.6996], ["O", 0.3005, 0.2123, 0.3417], ["Zr", 0.1981, 0.2381, 0.7363], ["Si", 0.9769, 0.3614, 0.1266], ["O", 0.091, 0.4187, 0.0785], ["O", 0.8765, 0.4762, 0.6546], ["O", 0.5466, 0.9091, 0.2215], ["Si", 0.6612, 0.609, 0.9006], ["Si", 0.6611, 0.9695, 0.2535], ["O", 0.5835, 0.374, 0.6633], ["Si", 0.2049, 0.2426, 0.4406], ["O", 0.1046, 0.384, 0.6569], ["N", 0.3155, 0.5507, 0.9879], ["Si", 0.2382, 0.6242, 0.8859], ["O", 0.7352, 0.2191, 0.6813], ["N", 0.5123, 0.1646, 0.77], ["O", 0.6753, 0.689, 0.7769], ["O", 0.3215, 0.2569, 0.8691], ["Zr", 0.821, 0.3966, 0.3061], ["Si", 0.1385, 0.4669, 0.5456], ["O", 0.5191, 0.2781, 0.9817], ["O", 0.0953, 0.1666, 0.4088], ["O", 0.5871, 0.1426, 0.5622], ["O", 0.9012, 0.9613, 0.0726], ["O", 0.4883, 0.184, 0.2056], ["Zr", 0.7616, 0.13, 0.5084], ["Si", 0.8733, 0.6851, 0.9558], ["N", 0.4639, 0.9417, 0.5524], ["O", 0.3434, 0.0071, 0.1839], ["O", 0.8341, 0.5225, 0.4333], ["O", 0.6515, 0.0007, 0.3955], ["O", 0.9204, 0.5881, 0.8629], ["Si", 0.0129, 0.9599, 0.5644], ["O", 0.9428, 0.2603, 0.0312], ["Si", 0.8937, 0.9522, 0.2132], ["Si", 0.3796, 0.2668, 0.2404], ["O", 0.8548, 0.6965, 0.5992], ["Si", 0.078, 0.8306, 0.3502], ["N", 0.9742, 0.2925, 0.2557], ["Si", 0.0252, 0.1591, 0.2873], ["O", 0.0005, 0.8617, 0.2361], ["O", 0.3222, 0.5772, 0.2592], ["O", 0.7468, 0.6523, 0.9984], ["O", 0.8743, 0.3243, 0.831], ["Zr", 0.6227, 0.2351, 0.1168], ["O", 0.9617, 0.7087, 0.055], ["O", 0.2517, 0.5324, 0.5824], ["Zr", 0.8124, 0.8274, 0.7098], ["O", 0.7445, 0.1769, 0.9716], ["O", 0.7089, 0.9654, 0.7941], ["O", 0.5989, 0.773, 0.4391], ["N", 0.2006, 0.9127, 0.3437], ["Zr", 0.7435, 0.3956, 0.7248], ["O", 0.9187, 0.0684, 0.2888], ["O", 0.2413, 0.7655, 0.5856], ["Si", 0.4349, 0.6146, 0.0373], ["O", 0.4316, 0.0664, 0.9637], ["O", 0.9062, 0.0933, 0.8634], ["Si", 0.4473, 0.5144, 0.2653], ["O", 0.1485, 0.9842, 0.5673], ["O", 0.1665, 0.3815, 0.4377], ["O", 0.7873, 0.2664, 0.4282], ["Zr", 0.5508, 0.9953, 0.7103], ["O", 0.8527, 0.8136, 0.8876], ["O", 0.7792, 0.8893, 0.2512], ["Zr", 0.5007, 0.7125, 0.7589], ["O", 0.1961, 0.8712, 0.1284]]}, "run_times": ["r²SCAN and HSE06 on the channel's crystal in our DFT code (4 atoms): 11 s on 16 vCPUs (Intel Xeon).", "melt, quench and vibrations of the glass with PET-MAD, 6 runs (110 atoms): 1,999 to 2,077 s each on 4 vCPUs (AMD EPYC).", "r²SCAN relaxation of the glass in our DFT code, 6 runs (110 atoms): 209 to 580 s each on 16 vCPUs (Intel Xeon).", "levels of the glass in our DFT code, once with HSE06 and twice with dielectric-dependent PBE0, 6 runs (110 atoms): 206 to 447 s each on 16 vCPUs (AMD EPYC, Intel Xeon).", "melt and quench of the insulator on the channel with PET-MAD, 10 runs (293 atoms): 727 to 2,037 s each on 16 vCPUs (AMD EPYC, Intel Xeon).", "r²SCAN relaxation of the stack in our DFT code, 10 runs (383 atoms): 413 to 1,326 s each on 16 vCPUs (AMD EPYC, Intel Xeon)."]}